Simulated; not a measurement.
{"formula": "Ag8Te2S", "space_group": "C2/m", "property": "plasma frequency and Fermi velocity", "method": {"name": "r²SCAN", "program": "The DFT code and BoltzTraP2 26.3.1", "known_error": "In our tests on 28 metals, its plasma frequencies missed the measured ones by 13% in the median and were mostly too high, most of all in the magnets Fe and FeSn, at 1.7 and 2.6 times the measured."}, "notes": ["BoltzTraP2 interpolated the bands from 684 irreducible k-points. The sums over the Fermi surface are at 300 K, without spin–orbit coupling. The plasma frequency is Drude's, unscreened. All electrons are taken to have one mean free path λ, which isn't calculated. Correlations that make electrons heavier are left out."], "structure": {"cell": {"a": 16.725, "b": 4.719, "c": 5.951, "beta": 91.44}, "sites": [["Ag", "4i", 0.1368, 0, 0.7659], ["Ag", "4i", 0.1428, 0, 0.2355], ["Ag", "4i", 0.296, 0, 0.9992], ["Ag", "4i", 0.4977, 0, 0.2539], ["Te", "4i", 0.3513, 0, 0.4995], ["S", "2a", 0, 0, 0]], "relaxed_in": "r²SCAN", "starting_structure": "a calculated one from the Alexandria database"}, "values": {"plasma_frequency_eV": 2.61, "rms_fermi_velocity_1e5_m_per_s": 4.37, "resistivity_times_mean_free_path_1e-16_ohm_m2": 34.7, "lowest_plasma_frequency_eV": 2.17, "highest_plasma_frequency_eV": 3.0, "resistivity_times_mean_free_path_along_best_axis_1e-16_ohm_m2": 29.8, "resistivity_times_mean_free_path_along_worst_axis_1e-16_ohm_m2": 42.7}, "ground_state": {"method": "r²SCAN", "program": "dft", "energy_above_hull_meV_per_atom": 98, "magnetic_order": "none"}, "notes_on_the_results": {"notes": ["The plasma frequency is 3.00 eV along b, 2.58 at 11° from the normal to the ab plane and 2.17 at 11° from a, with a root mean square of 2.61. On their own k-mesh, these sums have 0.29 states per eV and atom at the Fermi level.", "The resistivity times λ is 29.8 × 10⁻¹⁶ Ω m² along b, 33.9 at 27° from the normal to the ab plane and 42.7 at 8° from [10−1], with a harmonic mean of 34.7."]}, "run_times": {"this_property": ["r²SCAN single point with band energies, 5 runs (11 atoms, 216 k-points): from 23 s (bands at 248 k-points) to 38 s (bands at 684 k-points) on 16 vCPUs (Intel Xeon), summing to 2.4 min.", "BoltzTraP2, band interpolation and Boltzmann transport, 3 runs (11 atoms, 3 bands): from 2 s (94 irreducible k-points) to 3 s (684 irreducible k-points) on 4 vCPUs (AMD EPYC), summing to 7 s.", "Together these used 39 vCPU-minutes."]}}